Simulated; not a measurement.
{"material": "amorphous Sc₀.₆Ta₀.₄O₁.₉ on GaN", "family": "amorphous insulators on GaN and silicon carbide", "design": {"channel": "GaN", "host": "Sc", "guest": "Ta", "share": 0.4, "nitrogen": 0}, "what": "one periodic stack of amorphous Sc₀.₆Ta₀.₄O₁.₉ and GaN(0001), with two interfaces", "formula": "Ga120Sc23Ta15H18N120O81", "method": "Quenched from the melt with the learned potential PET-MAD, and partly relaxed in r²SCAN with the channel's inner planes held. The barriers use this stack's line-up, HSE06 edges for the channel, and dielectric-dependent PBE0 edges for the vibrating glass. The channel is two mirrored halves, whose backs are capped with hydrogen and face each other across a gap.", "check_against_measurements": {"summary": "Barriers for holes were compared with 18 photoemission values from three groups, mostly of simple oxides on GaN. A change of insulator within one group's values was 0.63 eV off, against 1.03 eV for predicting no change, but among the metal oxides alone it was hardly better than predicting no change. Barriers for electrons failed the same check (1.6 eV off, no better than no change), and oxynitrides, the interface's own dipole and the other properties are unchecked.", "properties": {"barrier for holes": {"bar": "missed, with an error in a change of 0.63 eV, where 0.5 was allowed and predicting no change gives 1.03", "least_change_taken_as_resolved": "0.65 eV"}}, "failed": {"barrier for electrons": "an error in a change of 1.63 eV, against a bar of 0.50 and 1.60 for predicting no change"}}, "known_limit": "Against 12 measured cases on GaN and SiC, ten of this method's conduction edges were within about 0.8 eV, as often high as low. MgO's was about 3 eV too low, and that of an oxide of Al and Ti 1.5 eV too high. So a change in the barrier for electrons between insulators was no better than predicting none.", "caveats": ["By our own rule, a cell is partly crystallised if its cations' strongest Bragg peak is over half a perfect crystal's. Glassy ones have 0.15 to 0.4 of it, and some lie between.", "The hybrid's gaps of these glasses can miss those of real films by about 2 eV either way. Silica's is 9.9 eV against a measured 8.9 (Afanas'ev and Stesmans, 2000), and MgO's barriers on GaN are 2.3 eV for holes and 0.1 for electrons, against a measured 1.2 and 2.8 (Supardan and colleagues, 2019)."], "quench_ps": 13.8, "partly_crystallised": false, "strongest_bragg_peak_of_the_cations": 0.191, "barriers_ev": {"electrons": 1.796, "holes": 0.822}, "r2scan_gap_at_one_k_point_ev": 2.048, "largest_force_left_ev_angstrom": 0.108, "structure_from_learned_potential": {"lattice_angstrom": [[9.567, 5.524, 0.0], [-9.567, 5.524, 0.0], [0.0, 0.0, 46.537]], "sites_fractional": [["Ga", 0.0003, 0.5026, 0.6012], ["Ga", 0.1688, 0.833, 0.5954], ["Ga", 0.0069, 0.0051, 0.5998], ["Ga", 0.1738, 0.3299, 0.6062], ["Ga", 0.3384, 0.6653, 0.6046], ["Ga", 0.3327, 0.1676, 0.6032], ["Ga", 0.5014, 0.5, 0.6057], ["Ga", 0.6678, 0.8338, 0.6046], ["Ga", 0.5016, 0.9988, 0.6016], ["Ga", 0.6638, 0.3335, 0.6054], ["Ga", 0.8309, 0.6614, 0.6029], ["Ga", 0.8344, 0.1664, 0.5958], ["N", 0.1724, 0.6671, 0.5886], ["N", 0.3352, 0.0011, 0.5882], ["N", 0.1708, 0.1694, 0.5875], ["N", 0.3339, 0.498, 0.5902], ["N", 0.5026, 0.8325, 0.589], ["N", 0.4995, 0.3334, 0.5897], ["N", 0.6662, 0.6674, 0.5897], ["N", 0.8345, 0.9992, 0.5884], ["N", 0.6685, 0.1696, 0.589], ["N", 0.83, 0.4957, 0.5888], ["N", 0.9996, 0.8307, 0.5886], ["N", 0.0052, 0.3345, 0.591], ["Ga", 0.1686, 0.6657, 0.5462], ["Ga", 0.3349, 0.0022, 0.5461], ["Ga", 0.1684, 0.1684, 0.5466], ["Ga", 0.3341, 0.4994, 0.5482], ["Ga", 0.5003, 0.8323, 0.5474], ["Ga", 0.5001, 0.3343, 0.5479], ["Ga", 0.6653, 0.6661, 0.5478], ["Ga", 0.8323, 0.9977, 0.5461], ["Ga", 0.6655, 0.168, 0.5465], ["Ga", 0.8316, 0.4989, 0.5472], ["Ga", 0.9982, 0.8322, 0.5461], ["Ga", 0.0033, 0.3348, 0.547], ["N", 0.0, 0.5, 0.5333], ["N", 0.1667, 0.8333, 0.5333], ["N", 0.0, 0.0, 0.5333], ["N", 0.1667, 0.3333, 0.5333], ["N", 0.3333, 0.6667, 0.5333], ["N", 0.3333, 0.1667, 0.5333], ["N", 0.5, 0.5, 0.5333], ["N", 0.6667, 0.8333, 0.5333], ["N", 0.5, 0.0, 0.5333], ["N", 0.6667, 0.3333, 0.5333], ["N", 0.8333, 0.6667, 0.5333], ["N", 0.8333, 0.1667, 0.5333], ["Ga", 0.0, 0.5, 0.4913], ["Ga", 0.1667, 0.8333, 0.4913], ["Ga", 0.0, 0.0, 0.4913], ["Ga", 0.1667, 0.3333, 0.4913], ["Ga", 0.3333, 0.6667, 0.4913], ["Ga", 0.3333, 0.1667, 0.4913], ["Ga", 0.5, 0.5, 0.4913], ["Ga", 0.6667, 0.8333, 0.4913], ["Ga", 0.5, 0.0, 0.4913], ["Ga", 0.6667, 0.3333, 0.4913], ["Ga", 0.8333, 0.6667, 0.4913], ["Ga", 0.8333, 0.1667, 0.4913], ["N", 0.1667, 0.6667, 0.4775], ["N", 0.3333, 1.0, 0.4775], ["N", 0.1667, 0.1667, 0.4775], ["N", 0.3333, 0.5, 0.4775], ["N", 0.5, 0.8333, 0.4775], ["N", 0.5, 0.3333, 0.4775], ["N", 0.6667, 0.6667, 0.4775], ["N", 0.8333, 1.0, 0.4775], ["N", 0.6667, 0.1667, 0.4775], ["N", 0.8333, 0.5, 0.4775], ["N", 0.0, 0.8333, 0.4775], ["N", 1.0, 0.3333, 0.4775], ["Ga", 0.1667, 0.6667, 0.4355], ["Ga", 0.3333, 1.0, 0.4355], ["Ga", 0.1667, 0.1667, 0.4355], ["Ga", 0.3333, 0.5, 0.4355], ["Ga", 0.5, 0.8333, 0.4355], ["Ga", 0.5, 0.3333, 0.4355], ["Ga", 0.6667, 0.6667, 0.4355], ["Ga", 0.8333, 1.0, 0.4355], ["Ga", 0.6667, 0.1667, 0.4355], ["Ga", 0.8333, 0.5, 0.4355], ["Ga", 0.0, 0.8333, 0.4355], ["Ga", 1.0, 0.3333, 0.4355], ["N", 0.0, 0.5, 0.4217], ["N", 0.1667, 0.8333, 0.4217], ["N", 0.0, 0.0, 0.4217], ["N", 0.1667, 0.3333, 0.4217], ["N", 0.3333, 0.6667, 0.4217], ["N", 0.3333, 0.1667, 0.4217], ["N", 0.5, 0.5, 0.4217], ["N", 0.6667, 0.8333, 0.4217], ["N", 0.5, 0.0, 0.4217], ["N", 0.6667, 0.3333, 0.4217], ["N", 0.8333, 0.6667, 0.4217], ["N", 0.8333, 0.1667, 0.4217], ["Ga", 0.0, 0.5, 0.3797], ["Ga", 0.1667, 0.8333, 0.3797], ["Ga", 0.0, 0.0, 0.3797], ["Ga", 0.1667, 0.3333, 0.3797], ["Ga", 0.3333, 0.6667, 0.3797], ["Ga", 0.3333, 0.1667, 0.3797], ["Ga", 0.5, 0.5, 0.3797], ["Ga", 0.6667, 0.8333, 0.3797], ["Ga", 0.5, 0.0, 0.3797], ["Ga", 0.6667, 0.3333, 0.3797], ["Ga", 0.8333, 0.6667, 0.3797], ["Ga", 0.8333, 0.1667, 0.3797], ["N", 0.1667, 0.6667, 0.3659], ["N", 0.3333, 1.0, 0.3659], ["N", 0.1667, 0.1667, 0.3659], ["N", 0.3333, 0.5, 0.3659], ["N", 0.5, 0.8333, 0.3659], ["N", 0.5, 0.3333, 0.3659], ["N", 0.6667, 0.6667, 0.3659], ["N", 0.8333, 1.0, 0.3659], ["N", 0.6667, 0.1667, 0.3659], ["N", 0.8333, 0.5, 0.3659], ["N", 0.0, 0.8333, 0.3659], ["N", 1.0, 0.3333, 0.3659], ["H", 0.3333, 1.0, 0.344], ["H", 0.1667, 0.1667, 0.344], ["H", 0.3333, 0.5, 0.344], ["H", 0.5, 0.8333, 0.344], ["H", 0.6667, 0.6667, 0.344], ["H", 0.6667, 0.1667, 0.344], ["H", 0.8333, 0.5, 0.344], ["H", 0.0, 0.8333, 0.344], ["H", 1.0, 0.3333, 0.344], ["Ga", 0.0001, 0.5003, 0.0016], ["Ga", 0.169, 0.8337, 0.9997], ["Ga", 0.006, 0.0051, 0.9992], ["Ga", 0.1684, 0.336, 0.001], ["Ga", 0.3313, 0.6683, 0.0003], ["Ga", 0.3361, 0.1701, 1.0], ["Ga", 0.5047, 0.5005, 0.0015], ["Ga", 0.6657, 0.8321, 0.0016], ["Ga", 0.5042, 0.0006, 0.9981], ["Ga", 0.6678, 0.3311, 1.0], ["Ga", 0.8388, 0.6728, 0.0004], ["Ga", 0.8357, 0.1681, 0.9983], ["N", 0.1663, 0.6681, 0.0148], ["N", 0.3366, 0.002, 0.012], ["N", 0.1699, 0.1695, 0.0141], ["N", 0.3369, 0.5031, 0.0131], ["N", 0.4987, 0.834, 0.0142], ["N", 0.5023, 0.3324, 0.0144], ["N", 0.67, 0.6672, 0.0149], ["N", 0.8367, 0.0007, 0.0125], ["N", 0.6682, 0.166, 0.0136], ["N", 0.8319, 0.5009, 0.0131], ["N", 0.0059, 0.8391, 0.0139], ["N", 0.0012, 0.3339, 0.0139], ["Ga", 0.1669, 0.6673, 0.0562], ["Ga", 0.3343, 0.0002, 0.0549], ["Ga", 0.1671, 0.1666, 0.0558], ["Ga", 0.334, 0.5008, 0.0557], ["Ga", 0.4996, 0.8338, 0.0558], ["Ga", 0.5004, 0.3328, 0.056], ["Ga", 0.6674, 0.6668, 0.0563], ["Ga", 0.8343, 0.0006, 0.0551], ["Ga", 0.6667, 0.1661, 0.0553], ["Ga", 0.8326, 0.5, 0.0556], ["Ga", 0.0012, 0.8345, 0.0557], ["Ga", 0.9997, 0.3329, 0.0557], ["N", 0.0, 0.5, 0.0696], ["N", 0.1667, 0.8333, 0.0696], ["N", 0.0, 0.0, 0.0696], ["N", 0.1667, 0.3333, 0.0696], ["N", 0.3333, 0.6667, 0.0696], ["N", 0.3333, 0.1667, 0.0696], ["N", 0.5, 0.5, 0.0696], ["N", 0.6667, 0.8333, 0.0696], ["N", 0.5, 0.0, 0.0696], ["N", 0.6667, 0.3333, 0.0696], ["N", 0.8333, 0.6667, 0.0696], ["N", 0.8333, 0.1667, 0.0696], ["Ga", 0.0, 0.5, 0.1116], ["Ga", 0.1667, 0.8333, 0.1116], ["Ga", 0.0, 0.0, 0.1116], ["Ga", 0.1667, 0.3333, 0.1116], ["Ga", 0.3333, 0.6667, 0.1116], ["Ga", 0.3333, 0.1667, 0.1116], ["Ga", 0.5, 0.5, 0.1116], ["Ga", 0.6667, 0.8333, 0.1116], ["Ga", 0.5, 0.0, 0.1116], ["Ga", 0.6667, 0.3333, 0.1116], ["Ga", 0.8333, 0.6667, 0.1116], ["Ga", 0.8333, 0.1667, 0.1116], ["N", 0.1667, 0.6667, 0.1254], ["N", 0.3333, 1.0, 0.1254], ["N", 0.1667, 0.1667, 0.1254], ["N", 0.3333, 0.5, 0.1254], ["N", 0.5, 0.8333, 0.1254], ["N", 0.5, 0.3333, 0.1254], ["N", 0.6667, 0.6667, 0.1254], ["N", 0.8333, 1.0, 0.1254], ["N", 0.6667, 0.1667, 0.1254], ["N", 0.8333, 0.5, 0.1254], ["N", 0.0, 0.8333, 0.1254], ["N", 1.0, 0.3333, 0.1254], ["Ga", 0.1667, 0.6667, 0.1674], ["Ga", 0.3333, 1.0, 0.1674], ["Ga", 0.1667, 0.1667, 0.1674], ["Ga", 0.3333, 0.5, 0.1674], ["Ga", 0.5, 0.8333, 0.1674], ["Ga", 0.5, 0.3333, 0.1674], ["Ga", 0.6667, 0.6667, 0.1674], ["Ga", 0.8333, 1.0, 0.1674], ["Ga", 0.6667, 0.1667, 0.1674], ["Ga", 0.8333, 0.5, 0.1674], ["Ga", 0.0, 0.8333, 0.1674], ["Ga", 1.0, 0.3333, 0.1674], ["N", 0.0, 0.5, 0.1812], ["N", 0.1667, 0.8333, 0.1812], ["N", 0.0, 0.0, 0.1812], ["N", 0.1667, 0.3333, 0.1812], ["N", 0.3333, 0.6667, 0.1812], ["N", 0.3333, 0.1667, 0.1812], ["N", 0.5, 0.5, 0.1812], ["N", 0.6667, 0.8333, 0.1812], ["N", 0.5, 0.0, 0.1812], ["N", 0.6667, 0.3333, 0.1812], ["N", 0.8333, 0.6667, 0.1812], ["N", 0.8333, 0.1667, 0.1812], ["Ga", 0.0, 0.5, 0.2232], ["Ga", 0.1667, 0.8333, 0.2232], ["Ga", 0.0, 0.0, 0.2232], ["Ga", 0.1667, 0.3333, 0.2232], ["Ga", 0.3333, 0.6667, 0.2232], ["Ga", 0.3333, 0.1667, 0.2232], ["Ga", 0.5, 0.5, 0.2232], ["Ga", 0.6667, 0.8333, 0.2232], ["Ga", 0.5, 0.0, 0.2232], ["Ga", 0.6667, 0.3333, 0.2232], ["Ga", 0.8333, 0.6667, 0.2232], ["Ga", 0.8333, 0.1667, 0.2232], ["N", 0.1667, 0.6667, 0.237], ["N", 0.3333, 1.0, 0.237], ["N", 0.1667, 0.1667, 0.237], ["N", 0.3333, 0.5, 0.237], ["N", 0.5, 0.8333, 0.237], ["N", 0.5, 0.3333, 0.237], ["N", 0.6667, 0.6667, 0.237], ["N", 0.8333, 1.0, 0.237], ["N", 0.6667, 0.1667, 0.237], ["N", 0.8333, 0.5, 0.237], ["N", 0.0, 0.8333, 0.237], ["N", 1.0, 0.3333, 0.237], ["H", 0.3333, 1.0, 0.2589], ["H", 0.1667, 0.1667, 0.2589], ["H", 0.3333, 0.5, 0.2589], ["H", 0.5, 0.8333, 0.2589], ["H", 0.6667, 0.6667, 0.2589], ["H", 0.6667, 0.1667, 0.2589], ["H", 0.8333, 0.5, 0.2589], ["H", 0.0, 0.8333, 0.2589], ["H", 1.0, 0.3333, 0.2589], ["O", 0.32, 0.7593, 0.9095], ["Sc", 0.4929, 0.8161, 0.9386], ["O", 0.1103, 0.4682, 0.6853], ["O", 0.2641, 0.9219, 0.7977], ["O", 0.1986, 0.3113, 0.6444], ["O", 0.5518, 0.3348, 0.7521], ["O", 0.3562, 0.3392, 0.915], ["O", 0.5215, 0.9908, 0.9586], ["O", 0.4938, 0.6572, 0.7559], ["O", 0.6701, 0.6672, 0.8666], ["O", 0.847, 0.501, 0.6935], ["O", 0.8343, 0.8069, 0.909], ["Ta", 0.3958, 0.7487, 0.7672], ["Sc", 0.0174, 0.8544, 0.9358], ["Ta", 0.3428, 0.0931, 0.8838], ["O", 0.1916, 0.0362, 0.9101], ["O", 0.0016, 0.8757, 0.805], ["O", 0.6452, 0.3044, 0.9594], ["Sc", 0.0716, 0.512, 0.7742], ["Sc", 0.6632, 0.4914, 0.6717], ["O", 0.7312, 0.8912, 0.7242], ["Sc", 0.2946, 0.9084, 0.7119], ["O", 0.4204, 0.2764, 0.8636], ["Ta", 0.6149, 0.6863, 0.7183], ["O", 0.2754, 0.6317, 0.7954], ["O", 0.0146, 0.691, 0.913], ["Sc", 0.7308, 0.0722, 0.7408], ["Ta", 0.7044, 0.8558, 0.8827], ["Sc", 0.4824, 0.1401, 0.6668], ["O", 0.6368, 0.323, 0.6443], ["Ta", 0.1194, 0.807, 0.8247], ["O", 0.7965, 0.2272, 0.711], ["Sc", 0.1939, 0.4364, 0.8318], ["O", 0.694, 0.2085, 0.7614], ["O", 0.3548, 0.0689, 0.7455], ["O", 0.4764, 0.6958, 0.6947], ["O", 0.8149, 0.2746, 0.9022], ["O", 0.16, 0.1209, 0.7389], ["O", 0.2707, 0.7484, 0.7414], ["Ta", 0.1604, 0.1245, 0.67], ["O", 0.2164, 0.7249, 0.8455], ["O", 0.3136, 0.1349, 0.642], ["O", 0.9333, 0.1358, 0.7466], ["O", 0.5375, 0.6844, 0.9106], ["Sc", 0.8577, 0.8413, 0.6604], ["O", 0.6399, 0.4955, 0.911], ["O", 0.5036, 0.0011, 0.6402], ["O", 0.7496, 0.7033, 0.6912], ["O", 0.7074, 0.627, 0.7485], ["O", 0.1085, 0.4167, 0.7428], ["Sc", 0.729, 0.3539, 0.7294], ["Sc", 0.5023, 0.1205, 0.7758], ["O", 0.8318, 0.1756, 0.9599], ["Sc", 0.1341, 0.2702, 0.7652], ["O", 0.3607, 0.6666, 0.6435], ["O", 0.4724, 0.9686, 0.694], ["Sc", 0.6773, 0.6707, 0.9407], ["Sc", 0.0307, 0.0316, 0.8366], ["O", 0.1552, 0.8187, 0.9593], ["O", 0.8237, 0.6653, 0.6418], ["O", 0.0079, 0.1406, 0.6893], ["Ta", 0.3616, 0.7566, 0.8706], ["Ta", 0.3832, 0.2571, 0.7246], ["O", 0.5152, 0.4895, 0.7044], ["Sc", 0.9984, 0.2916, 0.7097], ["O", 0.3077, 0.6796, 0.9608], ["Ta", 0.8694, 0.6637, 0.7738], ["O", 0.5506, 0.841, 0.8591], ["Sc", 0.9602, 0.9849, 0.7234], ["Sc", 0.5056, 0.8434, 0.6643], ["O", 0.2998, 0.0874, 0.6933], ["Sc", 0.3571, 0.4913, 0.6713], ["Ta", 0.9971, 0.3313, 0.8944], ["O", 0.0076, 0.55, 0.6384], ["O", 0.8554, 0.9752, 0.8599], ["O", 0.0531, 0.0324, 0.9588], ["O", 0.3862, 0.4303, 0.8135], ["O", 0.2118, 0.0329, 0.8473], ["O", 0.4965, 0.185, 0.9112], ["O", 0.0181, 0.0145, 0.6385], ["O", 0.0271, 0.3886, 0.8571], ["O", 0.1613, 0.2455, 0.845], ["Sc", 0.536, 0.4845, 0.7758], ["O", 0.0111, 0.5242, 0.9625], ["O", 0.723, 0.5778, 0.7996], ["Ta", 0.138, 0.6519, 0.9374], ["O", 0.0744, 0.3631, 0.797], ["O", 0.6275, 0.7913, 0.9634], ["O", 0.8888, 0.5198, 0.7555], ["O", 0.2804, 0.2985, 0.6936], ["O", 0.9815, 0.8386, 0.7504], ["O", 0.1581, 0.7588, 0.6852], ["Ta", 0.5206, 0.3383, 0.9366], ["Ta", 0.3302, 0.2487, 0.8262], ["O", 0.6666, 0.9607, 0.9108], ["O", 0.8544, 0.7179, 0.9617], ["O", 0.5397, 0.4907, 0.9625], ["O", 0.0218, 0.6523, 0.7992], ["O", 0.0328, 0.9355, 0.6872], ["O", 0.0592, 0.205, 0.907], ["O", 0.5308, 0.9393, 0.7709], ["O", 0.3443, 0.3625, 0.7532], ["O", 0.6882, 0.8626, 0.6441], ["O", 0.1688, 0.1443, 0.7976], ["Sc", 0.6874, 0.1456, 0.9345], ["O", 0.459, 0.221, 0.8057], ["Ta", 0.1821, 0.2033, 0.936], ["Ta", 0.0287, 0.5752, 0.6774], ["Sc", 0.4838, 0.5191, 0.8848], ["O", 0.1127, 0.4975, 0.9128], ["O", 0.3388, 0.5718, 0.8652], ["O", 0.3468, 0.205, 0.9598], ["O", 0.509, 0.5006, 0.6454], ["Sc", 0.1583, 0.9902, 0.7717], ["O", 0.3875, 0.962, 0.8727], ["Sc", 0.8438, 0.6626, 0.8835], ["O", 0.5571, 0.2876, 0.6995], ["O", 0.9879, 0.7716, 0.8556], ["O", 0.1729, 0.3244, 0.9614]]}, "structure_after_r2scan": {"lattice_angstrom": [[9.567, 5.524, 0.0], [-9.567, 5.524, 0.0], [0.0, 0.0, 46.537]], "sites_fractional": [["Ga", 0.9951, 0.4996, 0.6011], ["Ga", 0.1654, 0.831, 0.5961], ["Ga", 0.0014, 0.0012, 0.6006], ["Ga", 0.1685, 0.3271, 0.6064], ["Ga", 0.332, 0.6608, 0.6045], ["Ga", 0.327, 0.1639, 0.6039], ["Ga", 0.4963, 0.4967, 0.6052], ["Ga", 0.6617, 0.8302, 0.6046], ["Ga", 0.4972, 0.9952, 0.6017], ["Ga", 0.6571, 0.3285, 0.6059], ["Ga", 0.8267, 0.6572, 0.6034], ["Ga", 0.8311, 0.1641, 0.5964], ["N", 0.1675, 0.6645, 0.5886], ["N", 0.3316, 0.9993, 0.5883], ["N", 0.1653, 0.1656, 0.588], ["N", 0.3292, 0.4946, 0.5899], ["N", 0.4971, 0.8286, 0.5889], ["N", 0.4939, 0.3295, 0.5897], ["N", 0.6627, 0.6647, 0.5897], ["N", 0.8299, 0.9964, 0.5886], ["N", 0.6646, 0.166, 0.5893], ["N", 0.824, 0.4914, 0.5887], ["N", 0.9958, 0.8279, 0.5889], ["N", 0.0014, 0.3323, 0.5906], ["Ga", 0.1682, 0.6657, 0.5464], ["Ga", 0.3344, 0.002, 0.5464], ["Ga", 0.1679, 0.168, 0.547], ["Ga", 0.3334, 0.499, 0.5483], ["Ga", 0.4997, 0.8319, 0.5475], ["Ga", 0.4992, 0.3336, 0.5481], ["Ga", 0.665, 0.6658, 0.548], ["Ga", 0.8319, 0.9976, 0.5464], ["Ga", 0.6651, 0.1678, 0.5468], ["Ga", 0.8306, 0.4985, 0.5473], ["Ga", 0.9978, 0.8319, 0.5465], ["Ga", 0.0028, 0.3345, 0.5472], ["N", 0.0, 0.5, 0.5333], ["N", 0.1667, 0.8333, 0.5333], ["N", 0.0, 0.0, 0.5333], ["N", 0.1667, 0.3333, 0.5333], ["N", 0.3333, 0.6667, 0.5333], ["N", 0.3333, 0.1667, 0.5333], ["N", 0.5, 0.5, 0.5333], ["N", 0.6667, 0.8333, 0.5333], ["N", 0.5, 0.0, 0.5333], ["N", 0.6667, 0.3333, 0.5333], ["N", 0.8333, 0.6667, 0.5333], ["N", 0.8333, 0.1667, 0.5333], ["Ga", 0.0, 0.5, 0.4913], ["Ga", 0.1667, 0.8333, 0.4913], ["Ga", 0.0, 0.0, 0.4913], ["Ga", 0.1667, 0.3333, 0.4913], ["Ga", 0.3333, 0.6667, 0.4913], ["Ga", 0.3333, 0.1667, 0.4913], ["Ga", 0.5, 0.5, 0.4913], ["Ga", 0.6667, 0.8333, 0.4913], ["Ga", 0.5, 0.0, 0.4913], ["Ga", 0.6667, 0.3333, 0.4913], ["Ga", 0.8333, 0.6667, 0.4913], ["Ga", 0.8333, 0.1667, 0.4913], ["N", 0.1667, 0.6667, 0.4775], ["N", 0.3333, 1.0, 0.4775], ["N", 0.1667, 0.1667, 0.4775], ["N", 0.3333, 0.5, 0.4775], ["N", 0.5, 0.8333, 0.4775], ["N", 0.5, 0.3333, 0.4775], ["N", 0.6667, 0.6667, 0.4775], ["N", 0.8333, 1.0, 0.4775], ["N", 0.6667, 0.1667, 0.4775], ["N", 0.8333, 0.5, 0.4775], ["N", 0.0, 0.8333, 0.4775], ["N", 1.0, 0.3333, 0.4775], ["Ga", 0.1667, 0.6667, 0.4355], ["Ga", 0.3333, 1.0, 0.4355], ["Ga", 0.1667, 0.1667, 0.4355], ["Ga", 0.3333, 0.5, 0.4355], ["Ga", 0.5, 0.8333, 0.4355], ["Ga", 0.5, 0.3333, 0.4355], ["Ga", 0.6667, 0.6667, 0.4355], ["Ga", 0.8333, 1.0, 0.4355], ["Ga", 0.6667, 0.1667, 0.4355], ["Ga", 0.8333, 0.5, 0.4355], ["Ga", 0.0, 0.8333, 0.4355], ["Ga", 1.0, 0.3333, 0.4355], ["N", 0.0, 0.5, 0.4217], ["N", 0.1667, 0.8333, 0.4217], ["N", 0.0, 0.0, 0.4217], ["N", 0.1667, 0.3333, 0.4217], ["N", 0.3333, 0.6667, 0.4217], ["N", 0.3333, 0.1667, 0.4217], ["N", 0.5, 0.5, 0.4217], ["N", 0.6667, 0.8333, 0.4217], ["N", 0.5, 0.0, 0.4217], ["N", 0.6667, 0.3333, 0.4217], ["N", 0.8333, 0.6667, 0.4217], ["N", 0.8333, 0.1667, 0.4217], ["Ga", 0.0, 0.5, 0.3797], ["Ga", 0.1667, 0.8333, 0.3797], ["Ga", 0.0, 0.0, 0.3797], ["Ga", 0.1667, 0.3333, 0.3797], ["Ga", 0.3333, 0.6667, 0.3797], ["Ga", 0.3333, 0.1667, 0.3797], ["Ga", 0.5, 0.5, 0.3797], ["Ga", 0.6667, 0.8333, 0.3797], ["Ga", 0.5, 0.0, 0.3797], ["Ga", 0.6667, 0.3333, 0.3797], ["Ga", 0.8333, 0.6667, 0.3797], ["Ga", 0.8333, 0.1667, 0.3797], ["N", 0.1667, 0.6667, 0.3659], ["N", 0.3333, 1.0, 0.3659], ["N", 0.1667, 0.1667, 0.3659], ["N", 0.3333, 0.5, 0.3659], ["N", 0.5, 0.8333, 0.3659], ["N", 0.5, 0.3333, 0.3659], ["N", 0.6667, 0.6667, 0.3659], ["N", 0.8333, 1.0, 0.3659], ["N", 0.6667, 0.1667, 0.3659], ["N", 0.8333, 0.5, 0.3659], ["N", 0.0, 0.8333, 0.3659], ["N", 1.0, 0.3333, 0.3659], ["H", 0.3333, 1.0, 0.344], ["H", 0.1667, 0.1667, 0.344], ["H", 0.3333, 0.5, 0.344], ["H", 0.5, 0.8333, 0.344], ["H", 0.6667, 0.6667, 0.344], ["H", 0.6667, 0.1667, 0.344], ["H", 0.8333, 0.5, 0.344], ["H", 0.0, 0.8333, 0.344], ["H", 1.0, 0.3333, 0.344], ["Ga", 0.0011, 0.502, 0.0017], ["Ga", 0.1698, 0.8352, 0.9997], ["Ga", 0.007, 0.0066, 0.9992], ["Ga", 0.1692, 0.3375, 0.0011], ["Ga", 0.332, 0.67, 0.0003], ["Ga", 0.337, 0.172, 0.0], ["Ga", 0.506, 0.5024, 0.0017], ["Ga", 0.6659, 0.8336, 0.0018], ["Ga", 0.5051, 0.0025, 0.9982], ["Ga", 0.6686, 0.3327, 0.0002], ["Ga", 0.8397, 0.675, 0.0006], ["Ga", 0.8362, 0.1696, 0.9985], ["N", 0.1672, 0.6698, 0.015], ["N", 0.3374, 0.0038, 0.0121], ["N", 0.171, 0.1712, 0.0142], ["N", 0.338, 0.5048, 0.0132], ["N", 0.4991, 0.8356, 0.0143], ["N", 0.5033, 0.3342, 0.0146], ["N", 0.6709, 0.6691, 0.0151], ["N", 0.8376, 0.002, 0.0126], ["N", 0.6691, 0.1677, 0.0138], ["N", 0.8329, 0.5028, 0.0132], ["N", 0.0072, 0.8411, 0.014], ["N", 0.0022, 0.3357, 0.014], ["Ga", 0.167, 0.6675, 0.0562], ["Ga", 0.3343, 0.0004, 0.0548], ["Ga", 0.1672, 0.1668, 0.0558], ["Ga", 0.334, 0.501, 0.0556], ["Ga", 0.4995, 0.834, 0.0558], ["Ga", 0.5005, 0.333, 0.056], ["Ga", 0.6675, 0.6671, 0.0563], ["Ga", 0.8345, 0.0007, 0.0551], ["Ga", 0.6667, 0.1663, 0.0554], ["Ga", 0.8327, 0.5003, 0.0555], ["Ga", 0.0013, 0.8348, 0.0556], ["Ga", 0.9998, 0.3331, 0.0557], ["N", 0.0, 0.5, 0.0696], ["N", 0.1667, 0.8333, 0.0696], ["N", 0.0, 0.0, 0.0696], ["N", 0.1667, 0.3333, 0.0696], ["N", 0.3333, 0.6667, 0.0696], ["N", 0.3333, 0.1667, 0.0696], ["N", 0.5, 0.5, 0.0696], ["N", 0.6667, 0.8333, 0.0696], ["N", 0.5, 0.0, 0.0696], ["N", 0.6667, 0.3333, 0.0696], ["N", 0.8333, 0.6667, 0.0696], ["N", 0.8333, 0.1667, 0.0696], ["Ga", 0.0, 0.5, 0.1116], ["Ga", 0.1667, 0.8333, 0.1116], ["Ga", 0.0, 0.0, 0.1116], ["Ga", 0.1667, 0.3333, 0.1116], ["Ga", 0.3333, 0.6667, 0.1116], ["Ga", 0.3333, 0.1667, 0.1116], ["Ga", 0.5, 0.5, 0.1116], ["Ga", 0.6667, 0.8333, 0.1116], ["Ga", 0.5, 0.0, 0.1116], ["Ga", 0.6667, 0.3333, 0.1116], ["Ga", 0.8333, 0.6667, 0.1116], ["Ga", 0.8333, 0.1667, 0.1116], ["N", 0.1667, 0.6667, 0.1254], ["N", 0.3333, 1.0, 0.1254], ["N", 0.1667, 0.1667, 0.1254], ["N", 0.3333, 0.5, 0.1254], ["N", 0.5, 0.8333, 0.1254], ["N", 0.5, 0.3333, 0.1254], ["N", 0.6667, 0.6667, 0.1254], ["N", 0.8333, 1.0, 0.1254], ["N", 0.6667, 0.1667, 0.1254], ["N", 0.8333, 0.5, 0.1254], ["N", 0.0, 0.8333, 0.1254], ["N", 1.0, 0.3333, 0.1254], ["Ga", 0.1667, 0.6667, 0.1674], ["Ga", 0.3333, 1.0, 0.1674], ["Ga", 0.1667, 0.1667, 0.1674], ["Ga", 0.3333, 0.5, 0.1674], ["Ga", 0.5, 0.8333, 0.1674], ["Ga", 0.5, 0.3333, 0.1674], ["Ga", 0.6667, 0.6667, 0.1674], ["Ga", 0.8333, 1.0, 0.1674], ["Ga", 0.6667, 0.1667, 0.1674], ["Ga", 0.8333, 0.5, 0.1674], ["Ga", 0.0, 0.8333, 0.1674], ["Ga", 1.0, 0.3333, 0.1674], ["N", 0.0, 0.5, 0.1812], ["N", 0.1667, 0.8333, 0.1812], ["N", 0.0, 0.0, 0.1812], ["N", 0.1667, 0.3333, 0.1812], ["N", 0.3333, 0.6667, 0.1812], ["N", 0.3333, 0.1667, 0.1812], ["N", 0.5, 0.5, 0.1812], ["N", 0.6667, 0.8333, 0.1812], ["N", 0.5, 0.0, 0.1812], ["N", 0.6667, 0.3333, 0.1812], ["N", 0.8333, 0.6667, 0.1812], ["N", 0.8333, 0.1667, 0.1812], ["Ga", 0.0, 0.5, 0.2232], ["Ga", 0.1667, 0.8333, 0.2232], ["Ga", 0.0, 0.0, 0.2232], ["Ga", 0.1667, 0.3333, 0.2232], ["Ga", 0.3333, 0.6667, 0.2232], ["Ga", 0.3333, 0.1667, 0.2232], ["Ga", 0.5, 0.5, 0.2232], ["Ga", 0.6667, 0.8333, 0.2232], ["Ga", 0.5, 0.0, 0.2232], ["Ga", 0.6667, 0.3333, 0.2232], ["Ga", 0.8333, 0.6667, 0.2232], ["Ga", 0.8333, 0.1667, 0.2232], ["N", 0.1667, 0.6667, 0.237], ["N", 0.3333, 1.0, 0.237], ["N", 0.1667, 0.1667, 0.237], ["N", 0.3333, 0.5, 0.237], ["N", 0.5, 0.8333, 0.237], ["N", 0.5, 0.3333, 0.237], ["N", 0.6667, 0.6667, 0.237], ["N", 0.8333, 1.0, 0.237], ["N", 0.6667, 0.1667, 0.237], ["N", 0.8333, 0.5, 0.237], ["N", 0.0, 0.8333, 0.237], ["N", 1.0, 0.3333, 0.237], ["H", 0.3333, 1.0, 0.2589], ["H", 0.1667, 0.1667, 0.2589], ["H", 0.3333, 0.5, 0.2589], ["H", 0.5, 0.8333, 0.2589], ["H", 0.6667, 0.6667, 0.2589], ["H", 0.6667, 0.1667, 0.2589], ["H", 0.8333, 0.5, 0.2589], ["H", 0.0, 0.8333, 0.2589], ["H", 1.0, 0.3333, 0.2589], ["O", 0.3176, 0.7607, 0.9094], ["Sc", 0.4915, 0.8186, 0.9386], ["O", 0.068, 0.448, 0.6867], ["O", 0.2523, 0.9134, 0.798], ["O", 0.1835, 0.306, 0.6448], ["O", 0.5272, 0.3216, 0.7505], ["O", 0.3587, 0.3427, 0.9153], ["O", 0.5219, 0.994, 0.9588], ["O", 0.4749, 0.6355, 0.7553], ["O", 0.6682, 0.6697, 0.8672], ["O", 0.8118, 0.4772, 0.6933], ["O", 0.8341, 0.8078, 0.9093], ["Ta", 0.3741, 0.7247, 0.7668], ["Sc", 0.0177, 0.857, 0.936], ["Ta", 0.3448, 0.1017, 0.8842], ["O", 0.1975, 0.0419, 0.9115], ["O", 0.0088, 0.8894, 0.8117], ["O", 0.6466, 0.3076, 0.9599], ["Sc", 0.049, 0.4929, 0.7738], ["Sc", 0.6381, 0.4734, 0.6719], ["O", 0.7096, 0.8736, 0.725], ["Sc", 0.2652, 0.8877, 0.713], ["O", 0.4299, 0.2906, 0.8636], ["Ta", 0.591, 0.6703, 0.7173], ["O", 0.2545, 0.6128, 0.7955], ["O", 0.0117, 0.6914, 0.9141], ["Sc", 0.706, 0.0502, 0.7433], ["Ta", 0.7051, 0.8581, 0.8834], ["Sc", 0.4563, 0.1202, 0.6671], ["O", 0.6176, 0.3082, 0.6443], ["Ta", 0.0958, 0.7836, 0.8239], ["O", 0.7657, 0.1979, 0.7124], ["Sc", 0.1909, 0.447, 0.8311], ["O", 0.6517, 0.1779, 0.7618], ["O", 0.3314, 0.0518, 0.7466], ["O", 0.4529, 0.6833, 0.6949], ["O", 0.8185, 0.2784, 0.9024], ["O", 0.136, 0.1017, 0.7406], ["O", 0.2493, 0.7302, 0.7419], ["Ta", 0.1382, 0.1088, 0.6712], ["O", 0.2242, 0.7347, 0.8439], ["O", 0.2948, 0.1231, 0.6424], ["O", 0.9101, 0.1187, 0.7485], ["O", 0.5381, 0.6877, 0.9111], ["Sc", 0.8381, 0.8282, 0.6607], ["O", 0.644, 0.5005, 0.9116], ["O", 0.4887, 0.9895, 0.6401], ["O", 0.7262, 0.6881, 0.6903], ["O", 0.6859, 0.6016, 0.7453], ["O", 0.09, 0.3992, 0.7432], ["Sc", 0.694, 0.3225, 0.7291], ["Sc", 0.464, 0.0803, 0.7793], ["O", 0.8319, 0.1768, 0.9602], ["Sc", 0.1121, 0.2548, 0.7665], ["O", 0.3439, 0.656, 0.6434], ["O", 0.4393, 0.947, 0.6934], ["Sc", 0.6773, 0.675, 0.9412], ["Sc", 0.0358, 0.0521, 0.8383], ["O", 0.1558, 0.821, 0.9596], ["O", 0.8142, 0.6553, 0.6422], ["O", 0.9879, 0.1264, 0.6906], ["Ta", 0.363, 0.7646, 0.8703], ["Ta", 0.3567, 0.2342, 0.7257], ["O", 0.4919, 0.4766, 0.7024], ["Sc", 0.9704, 0.2729, 0.7109], ["O", 0.3078, 0.6821, 0.9611], ["Ta", 0.8394, 0.6306, 0.7696], ["O", 0.553, 0.8474, 0.8597], ["Sc", 0.9377, 0.9686, 0.7252], ["Sc", 0.4864, 0.831, 0.6643], ["O", 0.2704, 0.065, 0.6939], ["Sc", 0.3409, 0.4758, 0.6709], ["Ta", 0.999, 0.3348, 0.8938], ["O", 0.9946, 0.5423, 0.6381], ["O", 0.8579, 0.9824, 0.8617], ["O", 0.0551, 0.0356, 0.9592], ["O", 0.3841, 0.4358, 0.8129], ["O", 0.2139, 0.0535, 0.8506], ["O", 0.5032, 0.1936, 0.9113], ["O", 0.0004, 0.0037, 0.6393], ["O", 0.0275, 0.4014, 0.857], ["O", 0.1666, 0.2633, 0.8463], ["Sc", 0.512, 0.4658, 0.7748], ["O", 0.0118, 0.5266, 0.9629], ["O", 0.7053, 0.5587, 0.7975], ["Ta", 0.1376, 0.6533, 0.9374], ["O", 0.0568, 0.3516, 0.7979], ["O", 0.6247, 0.793, 0.9638], ["O", 0.8642, 0.4861, 0.7535], ["O", 0.2588, 0.2811, 0.6941], ["O", 0.9568, 0.8237, 0.7551], ["O", 0.1185, 0.7372, 0.6884], ["Ta", 0.5225, 0.3411, 0.9369], ["Ta", 0.3299, 0.2573, 0.8275], ["O", 0.6673, 0.963, 0.9115], ["O", 0.8548, 0.7235, 0.9623], ["O", 0.5423, 0.4948, 0.9629], ["O", 0.0024, 0.6431, 0.796], ["O", 0.0074, 0.9201, 0.6886], ["O", 0.0623, 0.2094, 0.9071], ["O", 0.5092, 0.911, 0.7731], ["O", 0.3202, 0.3449, 0.7532], ["O", 0.6716, 0.8511, 0.6441], ["O", 0.1599, 0.1475, 0.7995], ["Sc", 0.6889, 0.1479, 0.9345], ["O", 0.4415, 0.2153, 0.8044], ["Ta", 0.1832, 0.2061, 0.9361], ["Ta", 0.9935, 0.5577, 0.6773], ["Sc", 0.4812, 0.5233, 0.8847], ["O", 0.1124, 0.4972, 0.9134], ["O", 0.3398, 0.579, 0.8652], ["O", 0.3496, 0.2091, 0.9602], ["O", 0.4938, 0.4912, 0.6447], ["Sc", 0.1402, 0.9834, 0.775], ["O", 0.3877, 0.9689, 0.8736], ["Sc", 0.832, 0.65, 0.8857], ["O", 0.5267, 0.2662, 0.6991], ["O", 0.9719, 0.7213, 0.8554], ["O", 0.1742, 0.3267, 0.9617]]}, "definitions": "The barrier for holes is the channel's valence edge less the insulator's, and that for electrons is the insulator's conduction edge less the channel's. By our own rule, the glass's valence edge passes over one filled level for every 20 anions, which in oxides usually puts it 0.2 to 0.7 eV under the highest, and with nitrogen can put it further. Its conduction edge passes over up to as many empty levels that are spread over fewer than ten atoms.", "run_times": ["r²SCAN and HSE06 on the channel's crystal (4 atoms): 11 s on 16 vCPUs (Intel Xeon).", "melt, quench and vibrations of the glass with PET-MAD, 6 runs (104 atoms): 848 to 2,731 s each on 4 vCPUs (AMD EPYC, Intel Xeon).", "r²SCAN relaxation of the glass in the DFT code, 6 runs (104 atoms): 116 to 658 s each on 16 vCPUs (AMD EPYC, Intel Xeon).", "levels of the glass in the DFT code, once with HSE06 and twice with dielectric-dependent PBE0, 6 runs (104 atoms): 251 to 586 s each on 16 vCPUs (AMD EPYC, Intel Xeon).", "melt and quench of the insulator on the channel with PET-MAD, 10 runs (287 atoms): 589 to 1,990 s each on 16 vCPUs (AMD EPYC, Intel Xeon).", "r²SCAN relaxation of the stack in the DFT code, 10 runs (377 atoms): 336 to 905 s each on 16 vCPUs (AMD EPYC, Intel Xeon)."]}